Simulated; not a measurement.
{"conductor": "Ru (hcp)", "boundary": "(40-41)[1-210] symmetric tilt boundary", "disorientation_deg": 16, "series": ["The resistance of grain boundaries in Ru (hcp): symmetric tilt about [1-210]", "The resistance of grain boundaries in Ru (hcp): twins by 180° about the boundary's normal", "The resistance of the (40-41)[1-210] symmetric tilt boundary in hcp conductors"], "method": "Landauer transmission at zero bias between two semi-infinite perfect crystals, from plane-wave PAW DFT in our DFT code, in r²SCAN, PBEsol and LAK (the meta-GGA of Lebeda, Aschebrock and Kümmel), all on one structure. The junction's potential comes from a slab of 193 atoms, with about 15 Å or more of each crystal, k-points that span 38 Å or more, a Gaussian smearing of 0.1 eV and no search for lower electronic states. Each crystal's potential comes from a bulk run of its own. The plane waves fade out smoothly around 450 eV in r²SCAN, 360 eV in PBEsol and 570 eV in LAK. The conductance per area, G, is averaged over the electrons' energies at 300 K, with the atoms at rest, and is summed over 532 inequivalent k-points in r²SCAN, which the program refined. With G₁ and G₂ the perfect crystals' ballistic conductances, the specific resistance is 1/G − (1/G₁ + 1/G₂)/2, a formula that takes the arriving electrons' directions to be randomised. 1 fΩ m² is 10⁻¹⁵ Ω m². In r²SCAN, PBEsol and LAK we left out the program's second self-consistent run, at 300 K and on refined k-points.", "structure_found_by": "The clean boundary is flat, ordered and at 0 K. 1,336 trials on interatomic potentials, ranked by the learned potential PET-MAD, proposed its forms. r²SCAN relaxed the best in a periodic bicrystal, whose boundaries are about 14 Å apart, and this is the lowest that ended soundly, or the simplest that ties with it. It was then set between two perfect crystals at r²SCAN's lattice, which were held at the offset of that bicrystal's grains, and r²SCAN relaxed the 26 Å between them again, in a slab with about 7 Å or more of each.", "tests": "On 15 ordered grain boundaries in 11 conductors, 25 Å of each crystal in the slab changed the resistance by at most 0.5%. Relaxing a region about 10 Å thicker around each of those boundaries changed its resistance by at most 2%. As a second code, SIESTA with TBtrans repeated 200 of our smaller ordered boundaries in PBEsol, on the same structures and by the same formula. Of those, 95 had a guest, and 183 were drawn at random. It gave no result on 2 more. Our DFT code's whole resistance differed from SIESTA's by a median 1.3%, and by at most 20%.", "lab_check": "This method missed its lab check. As a share of what measured polycrystals show for each boundary crossed, which is itself uncertain by up to twofold, the median resistance of clean coincidence boundaries was about 90% in Al, 20% in Cu and 20% in Ni. Against less certain measurements it was about 50% in Au and 80% in Mo. Aluminium's coherent twin resisted 9 times as much as in its one measurement, in each of two programs. Earlier studies by this method missed too, as real boundaries in bulk metals resisted more than the calculated ones.", "doubts": ["Some of these results are doubtful; see the notes after them."], "results": {"r²SCAN": {"specific_resistance_fOhm_m2": 0.611, "conductance_per_fOhm_m2": 0.7674, "perfect_crystal's_ballistic_conductance_per_fOhm_m2": 1.44, "percent_of_channels_reflected": 46.9, "program's_estimate_of_the_k_sum's_error_in_the_conductance_percent": 0.9}, "PBEsol": {"specific_resistance_fOhm_m2": 0.616, "conductance_per_fOhm_m2": 0.7622, "perfect_crystal's_ballistic_conductance_per_fOhm_m2": 1.44, "percent_of_channels_reflected": 46.9, "program's_estimate_of_the_k_sum's_error_in_the_conductance_percent": 0.8}, "LAK": {"specific_resistance_fOhm_m2": 0.613, "conductance_per_fOhm_m2": 0.767, "perfect_crystal's_ballistic_conductance_per_fOhm_m2": 1.45, "percent_of_channels_reflected": 47.0, "program's_estimate_of_the_k_sum's_error_in_the_conductance_percent": 0.8}}, "range_across_methods_as_percent_of_their_mean": 0.8, "resistivity_that_one_such_boundary_across_a_line_every_10_nm_would_add_uOhm_cm": {"r²SCAN": 6.11, "PBEsol": 6.16, "LAK": 6.13}, "copper_calculated_likewise": {"boundary": "Σ5 (210)[001] symmetric tilt boundary", "specific_resistance_fOhm_m2": {"r²SCAN": 0.142, "PBEsol": 0.14, "LAK": 0.146}, "this_boundary's_over_that": {"r²SCAN": 4.3, "PBEsol": 4.4, "LAK": 4.2}}, "the_boundary": {"about": "In r²SCAN, for the clean boundary in the periodic bicrystal. A bond joins atoms within 3.24 Å. An atom is disturbed if its neighbours lie, as a root mean square, over a tenth of the shortest bond from their places in either grain.", "lattice_constants_A": [2.704, 2.704, 4.262], "energy_J_m2": 1.8, "excess_volume_A3_per_A2": 0.23, "repeat's_area_A2": 46.5, "the_boundary's_plane_is": "no mirror or glide plane", "disturbed_atoms_per_nm2": 36.5, "net_bonds_missing_per_nm2": 12.9, "shortest_distances_A": {"bicrystal": {"Ru–Ru": 2.44}, "bulk": {"Ru–Ru": 2.64}}}, "its_electrons": {"method": "r²SCAN", "percent_reflected_at_0.15_eV_below_the_Fermi_level_at_it_and_0.15_eV_above": [47, 47, 47], "least_and_most_Bader_charge_e": {"between_the_crystals": {"Ru": [-0.04, 0.03]}, "in_the_lower_crystal": {"Ru": 0.0}}}, "structure": {"repeat_in_the_plane_A": [[2.7041, 0.0, 0.0], [-1.352, 17.2094, 0.0]], "lower_crystal": {"fills_the_heights_below_A": 1.575, "vectors_A": [[-2.7041, 0.0, 0.0], [-1.3521, -17.2094, 0.0], [0.0, -4.2227, 0.58]], "atoms_A": [["Ru", -0.676, 16.885, 7.133], ["Ru", 0.676, 14.88, 8.197]]}, "atoms_between_A": [["Ru", -0.676, 9.699, 1.813], ["Ru", 0.676, 3.262, 1.923], ["Ru", 2.028, 5.477, 2.395], ["Ru", -0.676, 16.254, 2.498], ["Ru", 2.028, 1.259, 2.985], ["Ru", -0.676, 12.023, 3.063], ["Ru", 0.676, 14.245, 3.547], ["Ru", 2.028, 7.795, 3.646], ["Ru", 0.676, 10.015, 4.13], ["Ru", 2.028, 3.578, 4.237], ["Ru", 0.676, 5.793, 4.719], ["Ru", 0.676, 16.574, 4.814], ["Ru", 0.676, 1.58, 5.317], ["Ru", 0.676, 12.344, 5.372], ["Ru", -0.676, 14.571, 5.861], ["Ru", 0.676, 8.116, 5.968], ["Ru", -0.676, 10.33, 6.439], ["Ru", 0.676, 3.894, 6.568], ["Ru", 2.028, 6.11, 7.036], ["Ru", -0.676, 16.9, 7.143], ["Ru", -0.676, 12.663, 7.667], ["Ru", 2.028, 1.893, 7.657], ["Ru", 0.676, 14.902, 8.167], ["Ru", 2.028, 8.439, 8.292], ["Ru", 0.676, 10.654, 8.769], ["Ru", 2.028, 4.204, 8.89], ["Ru", 0.676, 6.438, 9.344], ["Ru", 2.028, 0.017, 9.51], ["Ru", 0.676, 12.976, 9.952], ["Ru", 0.676, 2.215, 10.042], ["Ru", -0.676, 15.197, 10.47], ["Ru", 0.676, 8.787, 10.616], ["Ru", -0.676, 10.974, 11.071], ["Ru", 0.676, 4.52, 11.186], ["Ru", 2.028, 6.804, 11.624], ["Ru", 0.676, 0.287, 11.834], ["Ru", -0.676, 13.245, 12.158], ["Ru", 2.028, 2.483, 12.447], ["Ru", 0.676, 15.403, 12.796], ["Ru", -0.676, 9.236, 12.999], ["Ru", 2.028, 4.958, 13.398], ["Ru", 0.676, 11.501, 13.708], ["Ru", 0.676, 7.202, 13.902], ["Ru", 0.676, 1.064, 14.404], ["Ru", -0.676, 13.877, 14.507], ["Ru", 0.676, 16.095, 15.24], ["Ru", 0.676, 9.401, 15.393], ["Ru", 0.676, 5.251, 15.507], ["Ru", 2.028, 3.018, 15.556], ["Ru", -0.676, 11.592, 16.021], ["Ru", 2.028, 7.358, 16.258], ["Ru", 0.676, 13.846, 16.647], ["Ru", 2.028, 0.852, 16.908], ["Ru", -0.676, 15.911, 17.501], ["Ru", 2.028, 5.135, 17.687], ["Ru", -0.676, 9.423, 17.878], ["Ru", 0.676, 2.877, 17.924], ["Ru", 0.676, 7.217, 18.567], ["Ru", -0.676, 13.618, 18.822], ["Ru", 0.676, 11.388, 19.04], ["Ru", 0.676, 0.618, 19.262], ["Ru", 0.676, 4.841, 19.891], ["Ru", 0.676, 15.632, 19.825], ["Ru", 0.676, 9.093, 20.319], ["Ru", 2.028, 2.628, 20.322], ["Ru", 2.028, 6.883, 20.891], ["Ru", 0.676, 13.298, 21.052], ["Ru", -0.676, 11.082, 21.389], ["Ru", 2.028, 0.325, 21.601], ["Ru", -0.676, 15.31, 22.101], ["Ru", 2.028, 4.543, 22.172], ["Ru", 0.676, 2.328, 22.645], ["Ru", -0.676, 8.782, 22.684], ["Ru", 0.676, 6.559, 23.209], ["Ru", -0.676, 12.972, 23.329], ["Ru", 0.676, 10.764, 23.775], ["Ru", 0.676, 0.004, 23.917], ["Ru", 0.676, 14.989, 24.406], ["Ru", 0.676, 4.231, 24.483], ["Ru", 2.028, 2.011, 24.971], ["Ru", 0.676, 8.452, 25.031], ["Ru", 2.028, 6.236, 25.538], ["Ru", 0.676, 12.661, 25.638], ["Ru", -0.676, 10.449, 26.104], ["Ru", 0.676, 16.894, 26.226], ["Ru", -0.676, 14.673, 26.701], ["Ru", 2.028, 3.911, 26.799], ["Ru", 0.676, 1.694, 27.276], ["Ru", 2.028, 8.133, 27.365]], "upper_crystal": {"fills_the_heights_above_A": 27.616, "vectors_A": [[2.7041, 0.0, 0.0], [1.3521, 17.2094, 0.0], [0.0, 4.2227, 0.58]], "atoms_A": [["Ru", 2.028, 0.324, 21.574], ["Ru", 0.676, 2.329, 22.637]]}}, "notes_on_the_results": {"doubts": ["In the transmission's longer slab r²SCAN leaves a force of 0.13 eV/Å on a relaxed atom."]}, "run_times": ["r²SCAN relaxation between two leads, in our DFT code (137 atoms): 28 s on one H200.", "r²SCAN transmission in our DFT code (193 atoms): 8,869 s on 32 vCPUs (Intel Xeon).", "PBEsol transmission in our DFT code (193 atoms): 10,341 s on 32 vCPUs (Intel Xeon).", "LAK transmission in our DFT code (193 atoms): 297 s on one H100."]}